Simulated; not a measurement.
{"material": "amorphous Ni₅₀Ti₅₀", "nominal_atomic_percent": {"Ni": 50, "Ti": 50}, "how_its_cells_were_made": "The learned potential PET-MAD-S 1.6 cooled 6 melts of about 100 atoms (starting temperature 1600 to 1700 K) at 13 to 14 K/ps, with its pressure corrected to DFT's, to 45% of their starting temperature, and then to 300 K in a few ps. VASP, in r²SCAN at one k-point, without spin, then relaxed each glass's atoms and volume at 0 K. So fast a quench leaves more disorder than a real glass has, and the composition may really crystallise or unmix.", "cell": "Number 1 of 6. One cell's values scatter about the glass's.", "atoms_in_the_cell": {"Ni": 50, "Ti": 50}, "structure": {"method": "A learned potential's quench, relaxed in r²SCAN by VASP.", "cubic_cell_side_angstrom": 11.066, "positions_angstrom": {"Ni": [[10.53, 9.51, 3.76], [10.07, 8.14, 7.7], [4.97, 8.89, 10.89], [10.21, 3.09, 2.59], [8.24, 9.89, 2.84], [2.3, 0.95, 0.91], [3.81, 7.11, 7.58], [9.66, 6.64, 5.31], [7.11, 4.29, 7.46], [2.12, 5.16, 8.71], [5.38, 2.29, 4.6], [3.17, 0.24, 7.76], [5.8, 6.32, 10.86], [5.66, 6.07, 6.59], [0.1, 10.95, 0.26], [9.04, 0.37, 4.71], [0.88, 3.68, 6.69], [5.37, 10.21, 8.04], [8.77, 10.37, 0.67], [10.05, 4.27, 10.37], [8.14, 0.72, 8.48], [1.94, 6.89, 5.3], [6.91, 10.26, 9.98], [8.79, 6.22, 0.73], [9.24, 4.19, 5.98], [0.95, 9.98, 7.71], [6.48, 1.57, 10.87], [8.08, 2.7, 4.02], [1.15, 1.84, 3.31], [0.89, 3.13, 9.23], [4.31, 9.59, 4.31], [7.99, 1.43, 2.01], [1.31, 10.63, 2.47], [0.19, 7.07, 3.37], [4.9, 3.45, 6.57], [1.59, 4.78, 0.08], [8.49, 7.61, 9.6], [10.56, 0.92, 9.09], [3.23, 9.14, 9.04], [0.78, 8.83, 9.92], [0.89, 1.38, 7.14], [4.09, 4.35, 3.9], [1.42, 7.25, 0.89], [4.07, 10.23, 1.88], [7.7, 3.05, 9.45], [4.1, 4.95, 1.08], [4.49, 1.65, 1.17], [7.75, 9.17, 7.87], [7.19, 6.84, 4.71], [7.1, 10.88, 6.44]], "Ti": [[5.9, 3.87, 10.95], [6.33, 5.86, 2.25], [0.73, 4.8, 4.37], [9.6, 9.77, 9.57], [6.33, 10.8, 1.29], [3.05, 9.16, 6.37], [2.93, 2.73, 7.94], [2.36, 9.48, 0.41], [8.84, 7.53, 2.92], [2.5, 3.34, 2.25], [8.49, 9.04, 5.37], [3.58, 0.8, 3.4], [10.84, 6.56, 10.05], [4.42, 6.72, 4.48], [6.54, 4.51, 4.96], [5.7, 1.96, 8.47], [2.96, 5.1, 6.4], [2.5, 5.99, 2.55], [3.27, 3.01, 10.55], [4.3, 7.77, 1.76], [1.71, 0.53, 9.58], [10.84, 5.63, 7.27], [1.38, 11.06, 5.14], [4.4, 0.09, 10.22], [0.43, 2.47, 0.47], [6.23, 8.61, 3.33], [2.16, 8.7, 3.44], [9.87, 10.99, 6.92], [0.24, 8.46, 5.67], [5.84, 8.63, 6.19], [8.93, 1.42, 10.76], [7.62, 2.15, 6.32], [10.93, 5.29, 1.64], [4.89, 4.89, 8.61], [9.77, 2.98, 8.13], [5.87, 2.95, 2.46], [6.65, 0.31, 4.06], [10.61, 8.75, 1.25], [4.71, 0.5, 6.06], [7.35, 8.25, 0.54], [8.0, 6.71, 7.08], [5.83, 7.8, 8.93], [3.24, 6.71, 10.36], [10.19, 0.54, 2.53], [10.52, 2.3, 5.07], [7.92, 5.38, 9.58], [1.52, 7.52, 8.02], [8.31, 3.83, 1.12], [2.72, 2.56, 5.22], [8.96, 4.95, 3.66]]}}, "density": {"method": "The volume that VASP's r²SCAN gave after the learned potential's quench.", "known_error": "Against 31 measured amorphous metals it was 3% high on average, and its root-mean-square error in a change was 9%.", "g_per_cm3": 6.53}, "resistivity": {"method": "Calculated by the Kubo–Greenwood formula, in r²SCAN without spin, by our plane-wave PAW DFT code, at 500 eV on a shifted 3×3×3 mesh. The formula's delta function is broadened to a half-width of 0.1 eV at 1/e of its height. The conductivity is averaged over the axes. The structure is VASP's relaxed one, with no thermal motion, so the temperature enters only by the Fermi function. Spin–orbit coupling, localisation beyond the cell, and a real sample's impurities, voids and surfaces are left out.", "known_error": "It narrowly missed our bar on 93 measured amorphous metals with under 40% of Mn, Fe and Co. It was about 10% low on average, and the root-mean-square error of the logarithm was 26% (32% among films), against 53% for one constant. By a split made afterwards, the 71 that are based on transition metals give 21% against 28%, with 83% of clearly different pairs in the right order, where our bar is 85%. All ten that measure over 300 µΩ cm came out at 0.4 to 0.7 of that. Only one of the 93 held nitrogen, and none was a boride or phosphide of an early transition metal.", "cautions": ["Some of these results are doubtful; see the notes after them."], "at_300_k_microohm_cm": 231.0, "at_other_broadenings_microohm_cm": {"0.05 eV": 242.0, "0.2 eV": 215.0, "0.4 eV": 193.0}, "notes_on_the_results": {"cautions": ["In this cell, the program found no broadening at which the conductivity is level at 300 K.", "The ten checked alloys that were calculated at over 200 µΩ cm came out at 0.5 to 1.4 of their measured values, and mostly too low."]}}, "density_of_states": {"method": "Our sums over the same levels, in r²SCAN without spin, by our plane-wave PAW DFT code, each broadened by exp(−x²/s²) with s = 0.15 eV, and counting both spins.", "known_error": "It wasn't checked against measurements. A measured Sommerfeld coefficient is larger than the bare one, by the electrons' coupling to vibrations and spins.", "at_the_fermi_level_per_ev_and_atom": 0.84}, "run_times": ["r²SCAN ground state and Kubo–Greenwood sums in our DFT code (100 atoms): 316 s on 16 vCPUs (AMD EPYC)."]}